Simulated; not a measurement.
{"formula": "CoIrP", "space_group": "F-43m", "property": "surface energy and work function", "of": {"face": "(1 1 0)", "termination": "CoIrP, with CoIrP at 1.89 Å beneath it as cut"}, "method": {"name": "r²SCAN on a slab", "program": "dft", "known_error": "In our r²SCAN tests, work functions were 0.2 eV too low on average and up to 0.7 (37 faces of 16 crystals), and five elements' mean surface energies within 21% of measurement; compounds' are untested."}, "notes": ["The slab has no spin, so any moment that Co would take up at the face is left out.", "The surface stress is rough: in our test on one face of a metal, it went from 0.8 to 1.9 N/m with the mesh and the thickness.", "The cut breaks 19.8 Co–Ir (2.67 Å), 9.9 Co–P (2.32 Å) and 9.9 Ir–P (2.32 Å) bonds per nm², for the two new faces together.", "The slab is bare and stoichiometric. A learned potential (PET-OMat) chose its cut and starting positions, from which r²SCAN relaxed it. A reconstruction may have been missed, and no other thickness was tried.", "The values leave out spin–orbit coupling."], "structure": {"cell": {"a": 5.35}, "sites": [["Co", "4a", 0, 0, 0], ["Ir", "4b", 0.5, 0.5, 0.5], ["P", "4c", 0.25, 0.25, 0.25]], "relaxed_in": "r²SCAN", "starting_structure": "a calculated one from the Alexandria database", "slab": {"atoms": 24, "thickness_A": 15.1, "surface_cell": {"a": 3.78, "b": 5.35, "gamma": 90.0}}}, "values": {"surface_energy_J_per_m2": 2.1, "work_function_eV": 4.9, "tensile_surface_stress_averaged_over_directions_N_per_m": 3.1, "outer_atoms_move_out_from_slab_middle_A": {"Co": -0.08, "Ir": -0.06, "P": -0.01}}, "ground_state": {"method": "r²SCAN", "program": "dft", "energy_above_hull_meV_per_atom": 0, "magnetic_order": "none"}, "run_times": {"this_property": ["The learned potential PET-OMat, first guess at the structure, which DFT may not use (3 atoms): 5 s on 4 vCPUs (AMD EPYC).", "The learned potential PET-OMat, screening and relaxations of candidate slabs, 4 runs (at most 112 atoms): from 23 s (1 face) to 55 s (7 faces) on 16 vCPUs, summing to 2.1 min.", "r²SCAN relaxation in a fixed cell, 4 runs (cell with vacuum): from 19 s (15 atoms, 100 k-points, 4 steps) to 91 s (36 atoms, 49 k-points, 7 steps) on 16 vCPUs (Intel Xeon), summing to 3.0 min.", "r²SCAN single point, 3 runs (cell with vacuum): from 41 s to 2.9 min (both of those: 36 atoms, 121 k-points) on 16 vCPUs (Intel Xeon), summing to 4.3 min.", "r²SCAN single point, 4 runs: from 56 s (3 atoms, 4,725 k-points) to 2.0 min (3 atoms, 5,775 k-points) on 4 vCPUs (Intel Xeon), summing to 5.8 min.", "Together these used 2.9 vCPU-hours.", "These runs were for 4 cuts of its faces together."]}}